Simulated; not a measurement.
{"formula": "Y2NiRh3Ga4", "space_group": "P-4m2", "property": "relaxed structure and formation energy", "method": {"name": "r²SCAN", "program": "dft", "known_error": "On alloys and other crystals with few anions or none in our tests, it missed measured formation enthalpies by 0.05 eV per atom and volumes by 1.5% on average. Its competing phases and elements may have used any of our builds. Put on one zero, their energies agreed within 0.13 meV per atom in nine of ten, but about one magnetic run in fifty ended in another state."}, "notes": ["A learned potential took the relaxation's first steps, and DFT finished it. No distortion of lower symmetry was looked for, except any that an order of spins or orbitals brings, so the crystal may be unstable against one.", "The hull is built from a list of measured and predicted phases of these elements, in the same method. Most of those were relaxed by a learned potential and then loosely by DFT, which in a few left the potential's cell as it was.", "In our tests the cohesive energies of 22 transition metals missed by 0.4 eV per atom on average, and a compound carries its elements' errors in proportion.", "The states at the Fermi level are averaged over about 0.1 eV.", "A label such as Rh1 counts that element's sites, in the structure's order.", "The formation energy is relative to hcp Y (ferromagnetic in r²SCAN, unlike the real metal; the moments lower that metal by about 40 meV per Y atom), ferromagnetic fcc Ni, fcc Rh and α-Ga.", "Our list of phases has no other structure of this formula, so none was compared."], "structure": {"cell": {"a": 4.092, "c": 10.331}, "sites": [["Y", "2g", 0, 0.5, 0.2432], ["Ni", "1a", 0, 0, 0], ["Rh", "1b", 0.5, 0.5, 0], ["Rh", "2g", 0, 0.5, 0.6373], ["Ga", "1c", 0.5, 0.5, 0.5], ["Ga", "1d", 0, 0, 0.5], ["Ga", "2g", 0, 0.5, 0.8748]], "relaxed_in": "r²SCAN", "before_relaxation": {"source": "a calculated one from the Alexandria database", "space_group": "P-4m2", "cell": {"a": 4.131, "c": 10.438}, "sites": [["Y", "2g", 0, 0.5, 0.242], ["Ni", "1a", 0, 0, 0], ["Rh", "1b", 0.5, 0.5, 0], ["Rh", "2g", 0, 0.5, 0.6383], ["Ga", "1c", 0.5, 0.5, 0.5], ["Ga", "1d", 0, 0, 0.5], ["Ga", "2g", 0, 0.5, 0.8741]]}}, "values": {"formation_energy_eV_per_atom": -0.787, "energy_above_hull_meV_per_atom": 39, "cohesive_energy_eV_per_atom": 4.84, "band_gap_eV": 0.0, "states_at_fermi_level_per_eV_per_atom": 0.46, "unenhanced_sommerfeld_coefficient_mJ_per_K2_per_mol_of_atoms": 1.08, "density_g_per_cm3": 7.91, "volume_Å3_per_atom": 17.3, "magnetic_order": "none", "dimensions_of_bonding": 3, "is_polar": false, "nearest_neighbours_Å": {"Ni–Ga": 2.42, "Rh–Ga": 2.42, "Y–Ga": 3.14}, "neighbours": {"Y": "8 Ga (4 at 3.14 and 4 at 3.35 Å), 6 Rh (4 at 3.15 and 2 at 3.24 Å) and 2 Ni at 3.24 Å", "Ni": "4 Ga at 2.42 Å, 4 Rh at 2.89 Å and 4 Y at 3.24 Å [distorted cuboctahedron]", "Rh1": "4 Ga at 2.42 Å, 4 Ni at 2.89 Å and 4 Y at 3.24 Å [distorted cuboctahedron]", "Rh2": "5 Ga (1 at 2.45 and 4 at 2.49 Å) and 4 Y at 3.15 Å", "Ga1 and Ga2": "4 Rh at 2.49 Å, 4 Ga at 2.89 Å and 4 Y at 3.35 Å [distorted cuboctahedron]", "Ga3": "2 Ni at 2.42 Å, 3 Rh (2 at 2.42 and 1 at 2.45 Å) and 4 Y at 3.14 Å"}, "lowest_mixture_of_other_formulas": [{"formula": "Y2Rh4Ga3", "space_group": "Cmce", "share_of_atoms": 0.4, "formation_energy_eV_per_atom": -0.909, "structure_is_from": "OQMD"}, {"formula": "Y2Rh3Ga5", "space_group": "Ibam", "share_of_atoms": 0.389, "formation_energy_eV_per_atom": -0.876, "structure_is_from": "OQMD"}, {"formula": "YNi3Ga2", "space_group": "P-62m", "share_of_atoms": 0.2, "formation_energy_eV_per_atom": -0.566, "structure_is_by_analogy": true}, {"formula": "RhGa", "space_group": "Pm-3m", "share_of_atoms": 0.011, "formation_energy_eV_per_atom": -0.727, "structure_is_from": "the Materials Project"}], "energy_above_that_mixture_meV_per_atom": 39}, "notes_on_the_results": {"notes": ["The YNi₃Ga₂ in the mixture lies 14 meV per atom below a measured form, which is in space group P6/mmm (COD 1523637).", "No lower state came from starting with parallel or opposed spins."]}, "run_times": {"relaxation_and_ground_state": ["The learned potential PET-OMat, first guess at the structure, which DFT may not use (10 atoms): 9 s on 4 vCPUs (AMD EPYC).", "r²SCAN single point, 10 runs: from 12 s (10 atoms, 196 k-points, light settings) to 59 s (20 atoms, 98 k-points, spin-polarised, light settings) on 4 vCPUs (AMD EPYC), summing to 4.5 min.", "r²SCAN single point, 2 runs (20 atoms, 108 k-points, spin-polarised, light settings): 31 to 34 s each on 16 vCPUs (AMD EPYC).", "r²SCAN relaxation (10 atoms, 256 k-points, 6 steps): 13 s on 16 vCPUs (AMD EPYC).", "r²SCAN single point with band energies (10 atoms, 256 k-points, bands at 126 k-points): 13 s on 16 vCPUs (AMD EPYC).", "Together these used 43 vCPU-minutes."]}}